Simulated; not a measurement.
{"formula": "Sc2Ni2Pd", "space_group": "P4/mbm", "property": "relaxed structure and formation energy", "method": {"name": "r²SCAN", "program": "dft", "known_error": "On alloys and other crystals with few anions or none in our tests, it missed measured formation enthalpies by 0.05 eV per atom and volumes by 1.5% on average. Its competing phases and elements may have used any of our builds. Put on one zero, their energies agreed within 0.13 meV per atom in nine of ten, but about one magnetic run in fifty ended in another state."}, "notes": ["A learned potential took the relaxation's first steps, and DFT finished it. No distortion of lower symmetry was looked for, except any that an order of spins or orbitals brings, so the crystal may be unstable against one.", "The hull is built from a list of measured and predicted phases of these elements, in the same method. Most of those were relaxed by a learned potential and then loosely by DFT, which in a few left the potential's cell as it was.", "In our tests the cohesive energies of 22 transition metals missed by 0.4 eV per atom on average, and a compound carries its elements' errors in proportion.", "The states at the Fermi level are averaged over about 0.1 eV.", "The formation energy is relative to hcp Sc (ferromagnetic in r²SCAN, unlike the real metal; the moments lower that metal by about 40 meV per Sc atom), ferromagnetic fcc Ni and fcc Pd (ferromagnetic in r²SCAN, unlike the real metal; the moments lower that metal by about 10 meV per Pd atom).", "Our list of phases has no other structure of this formula, so none was compared."], "values": {"formation_energy_eV_per_atom": -0.562, "energy_above_hull_meV_per_atom": 94, "cohesive_energy_eV_per_atom": 4.85, "band_gap_eV": 0.0, "states_at_fermi_level_per_eV_per_atom": 0.55, "unenhanced_sommerfeld_coefficient_mJ_per_K2_per_mol_of_atoms": 1.29, "density_g_per_cm3": 6.68, "volume_Å3_per_atom": 15.6, "magnetic_order": "none", "dimensions_of_bonding": 3, "is_polar": false, "nearest_neighbours_Å": {"Ni–Ni": 2.33, "Sc–Ni": 2.55, "Ni–Pd": 2.71}, "neighbours": {"Sc": "6 Ni (2 at 2.55 and 4 at 2.68 Å), 4 Pd at 3.01 Å and 2 Sc at 3.36 Å", "Ni": "1 Ni at 2.33 Å, 6 Sc (2 at 2.55 and 4 at 2.68 Å) and 2 Pd at 2.71 Å", "Pd": "4 Ni at 2.71 Å, 8 Sc at 3.01 Å and 2 Pd at 3.36 Å"}, "lowest_mixture_of_other_formulas": [{"formula": "ScNi2", "space_group": "Fd-3m", "share_of_atoms": 0.6, "formation_energy_eV_per_atom": -0.488, "structure_is_from": "the Materials Project"}, {"formula": "ScPd", "space_group": "Pm-3m", "share_of_atoms": 0.4, "formation_energy_eV_per_atom": -0.908, "structure_is_from": "the Materials Project"}], "energy_above_that_mixture_meV_per_atom": 94}, "structure": {"cell": {"a": 6.817, "c": 3.356}, "sites": [["Sc", "4g", 0.1794, 0.6794, 0], ["Ni", "4h", 0.3791, 0.8791, 0.5], ["Pd", "2b", 0, 0, 0.5]], "relaxed_in": "r²SCAN", "before_relaxation": {"source": "a calculated one from the Alexandria database", "space_group": "P4/mbm", "cell": {"a": 6.902, "c": 3.353}, "sites": [["Sc", "4g", 0.1785, 0.6785, 0], ["Ni", "4h", 0.3784, 0.8784, 0.5], ["Pd", "2b", 0, 0, 0.5]]}}, "notes_on_the_results": {"notes": ["No lower state came from starting with parallel or opposed spins."]}, "run_times": {"relaxation_and_ground_state": ["The learned potential PET-OMat, first guess at the structure, which DFT may not use (10 atoms): 8 s on 4 vCPUs (AMD EPYC).", "r²SCAN single point, 11 runs: from 11 s (10 atoms, 216 k-points, light settings) to 53 s (20 atoms, 108 k-points, spin-polarised, light settings) on 4 vCPUs (Intel Xeon), summing to 4.9 min.", "r²SCAN single point (20 atoms, 108 k-points, spin-polarised, light settings): 19 s on 16 vCPUs (Intel Xeon).", "r²SCAN relaxation (10 atoms, 224 k-points, 5 steps): 32 s on 4 vCPUs (Intel Xeon).", "r²SCAN relaxation (10 atoms, 550 k-points, 5 steps): 8 s on 16 vCPUs (AMD EPYC).", "r²SCAN single point with band energies (10 atoms, 256 k-points, bands at 158 k-points): 15 s on 16 vCPUs (Intel Xeon).", "Together these used 33 vCPU-minutes."]}}